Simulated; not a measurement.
{"formula": "CuMn2CrO6", "space_group": "P1", "property": "Bader charges", "method": {"name": "r²SCAN+U (U = 3 eV on Cu, 1.7 eV on Mn and 1 eV on Cr), with Bader's analysis of the density", "program": "our DFT code", "known_error": "In our tests on over 100 crystals, our DFT code's and VASP's mean charges of an element differed by 0.01 e in the median, and by about 0.3 e at most, in perchlorates, where our DFT code's match a calculation with all the electrons."}, "notes": ["Sites are numbered by element in the order of the structure's list, and are given only where an element's atoms differ by 0.05 e or more.", "A Bader charge is not an oxidation state: in a salt it's usually smaller, and in an alloy it also counts how the atoms share the space.", "Our own script averages the atoms' charges, and gives any maximum of the density on a bond between two like atoms of a non-metal or metalloid to those atoms.", "The remaining notes are on the crystal's structure and ground state.", "In our tests on ten oxides and oxychlorides of divalent Cu, the gap in r²SCAN with a U missed measured ones by 0.4 eV on average, and was from 1.0 too narrow to 0.4 too wide.", "r²SCAN+U can choose the wrong magnetic order, or give one to a crystal that really has none.", "Where Cu is beyond divalent, the gap and the moments can be false: r²SCAN with a U gave both to LaCuO₃, whose films are paramagnetic metals (Wang et al., arXiv:2504.07369, 2025).", "With a U, an order of the d orbitals can distort a crystal far more than it really does."], "caution": "The crystal's structure or ground state is in some doubt; see the notes after the results.", "structure": {"cell": {"a": 4.876, "b": 4.998, "c": 5.24, "alpha": 63.91, "beta": 89.06, "gamma": 62.37}, "sites": [["Cu", "1a", 0, 0, 0], ["Mn", "1a", 0.2843, 0.4409, 0.8706], ["Mn", "1a", 0.799, 0.4126, 0.3994], ["Cr", "1a", 0.4884, 0.0284, 0.4666], ["O", "1a", 0.0861, 0.2361, 0.182], ["O", "1a", 0.1865, 0.2367, 0.6734], ["O", "1a", 0.4379, 0.484, 0.1913], ["O", "1a", 0.5574, 0.5635, 0.6528], ["O", "1a", 0.7082, 0.873, 0.1991], ["O", "1a", 0.8758, 0.9474, 0.6646]], "relaxed_in": "r²SCAN+U (U = 3 eV on Cu, 1.7 eV on Mn and 1 eV on Cr)", "starting_structure": "a calculated one from the Alexandria database"}, "values": {"mean_charges_e": {"Cu": 1.22, "Mn": 1.92, "Cr": 1.89, "O": -1.16}, "charges_of_unlike_sites_e": {"Mn1": 1.84, "Mn2": 1.99}, "mean_basin_volumes_Å3": {"Cu": 9.1, "Mn": 7.4, "Cr": 7.5, "O": 11.2}}, "ground_state": {"method": "r²SCAN+U", "program": "our DFT code", "energy_above_hull_meV_per_atom": 34, "magnetic_order": "ferrimagnetic"}, "notes_on_the_results": {"notes": ["The remaining notes are on the crystal's structure and ground state.", "The crystal's relaxation began in space group R3 with 10 atoms in the primitive cell, and didn't keep that symmetry."]}, "run_times": {"this_property": ["Our DFT code, r²SCAN+U single point with Bader charges (10 atoms, 432 k-points, spin-polarised): 70 s on 16 vCPUs (AMD EPYC)."]}}